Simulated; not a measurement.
{"formula": "Sr2YFe3O8", "space_group": "P4/mmm", "property": "infrared spectrum", "method": {"name": "r²SCAN+U (U = 2.5 eV on Fe), from the harmonic vibrations at Γ and the Born charges, with those charges from Berry phases, and with the electronic permittivity in HSE06", "program": "dft", "known_error": "In our tests of r²SCAN on 200 measured infrared and Raman lines of 41 crystals, half of the frequencies were within 1.6% and nine in ten within 7%, soft ones worst, but no intensity was compared with a measurement; none of those tests was on a magnet."}, "notes": ["In our tests HSE06's electronic permittivity was 5% below the measured one in MnO, and 7 to 25% below PBEsol+U's in four oxides.", "By symmetry, the optical modes are 4A1g + B1g + 5Eg, seen in Raman spectra alone; 6A2u + 8Eu, seen in infrared spectra alone; and 2B2u, seen in neither.", "Only a few kinds of bond are examined in naming a mode's motion, so it may also stretch others.", "The lines are at their harmonic, transverse frequencies. Stability away from Γ wasn't calculated. Intensities are areas, averaged over directions and for a mole of the formula as it's written. A relative one has the largest as 100, and is null where symmetry forbids the line. Brackets give the direction of the field that is absorbed. Only the main shares of the kinetic energy are given.", "The remaining notes are on the crystal's structure and ground state.", "In our tests on oxides, the gap in r²SCAN with a U missed measured ones by 0.5 eV on average, and was about as often too wide as too narrow.", "r²SCAN+U can choose the wrong magnetic order, or give one to a crystal that really has none."], "structure": {"cell": {"a": 3.862, "c": 11.723}, "sites": [["Sr", "2g", 0, 0, 0.3482], ["Y", "1a", 0, 0, 0], ["Fe", "1d", 0.5, 0.5, 0.5], ["Fe", "2h", 0.5, 0.5, 0.163], ["O", "2e", 0, 0.5, 0.5], ["O", "2h", 0.5, 0.5, 0.3199], ["O", "4i", 0, 0.5, 0.119]], "relaxed_in": "r²SCAN+U (U = 2.5 eV on Fe)", "starting_structure": "a calculated one from the Materials Project"}, "values": {"infrared_active_lines": 14, "strongest_line_cm-1": 309, "its_intensity_km_per_mol": 4148, "total_intensity_km_per_mol": 12409, "highest_polar_longitudinal_frequency_cm-1": 733, "lines": [{"frequency_cm-1": 77, "symmetry": "Eu (⊥ c)", "relative_intensity": 2, "raman_active": false, "kinetic_energy": "Sr 37%, Y 27%, Fe 19%"}, {"frequency_cm-1": 101, "symmetry": "Eg", "relative_intensity": null, "raman_active": true, "kinetic_energy": "Sr 87%"}, {"frequency_cm-1": 103, "symmetry": "A2u (∥ c)", "relative_intensity": 8, "raman_active": false, "kinetic_energy": "Sr 51%, O 26%"}, {"frequency_cm-1": 139, "symmetry": "Eg", "relative_intensity": null, "raman_active": true, "kinetic_energy": "Fe 58%, O 29%"}, {"frequency_cm-1": 165, "symmetry": "A1g", "relative_intensity": null, "raman_active": true, "kinetic_energy": "Sr 86%"}, {"frequency_cm-1": 171, "symmetry": "B2u", "relative_intensity": null, "raman_active": false, "kinetic_energy": "O 100%"}, {"frequency_cm-1": 173, "symmetry": "Eu (⊥ c)", "relative_intensity": 19, "raman_active": false, "kinetic_energy": "O 32%, Sr 30%, Fe 28%"}, {"frequency_cm-1": 184, "symmetry": "A2u (∥ c)", "relative_intensity": 0, "raman_active": false, "kinetic_energy": "Fe 72%, Sr 15%"}, {"frequency_cm-1": 192, "symmetry": "Eu (⊥ c)", "relative_intensity": 0, "raman_active": false, "kinetic_energy": "Y 43%, Fe 43%"}, {"frequency_cm-1": 233, "symmetry": "A1g", "relative_intensity": null, "raman_active": true, "kinetic_energy": "Fe 68%, O 19%"}, {"frequency_cm-1": 237, "symmetry": "B2u", "relative_intensity": null, "raman_active": false, "kinetic_energy": "O 100%"}, {"frequency_cm-1": 241, "symmetry": "A2u (∥ c)", "relative_intensity": 23, "raman_active": false, "kinetic_energy": "Y 58%, Fe 23%, O 19%"}, {"frequency_cm-1": 255, "symmetry": "Eu (⊥ c)", "relative_intensity": 0, "raman_active": false, "kinetic_energy": "O 91%"}, {"frequency_cm-1": 256, "symmetry": "Eg", "relative_intensity": null, "raman_active": true, "kinetic_energy": "O 96%"}, {"frequency_cm-1": 297, "symmetry": "Eu (⊥ c)", "relative_intensity": 33, "raman_active": false, "kinetic_energy": "O 66%, Fe 34%"}, {"frequency_cm-1": 309, "symmetry": "Eu (⊥ c)", "relative_intensity": 100, "raman_active": false, "kinetic_energy": "O 70%, Fe 27%"}, {"frequency_cm-1": 326, "symmetry": "Eg", "relative_intensity": null, "raman_active": true, "kinetic_energy": "O 75%, Fe 25%", "motion": "stretches Fe–O"}, {"frequency_cm-1": 332, "symmetry": "A2u (∥ c)", "relative_intensity": 30, "raman_active": false, "kinetic_energy": "O 63%, Fe 37%"}, {"frequency_cm-1": 349, "symmetry": "B1g", "relative_intensity": null, "raman_active": true, "kinetic_energy": "O 100%"}, {"frequency_cm-1": 476, "symmetry": "A2u (∥ c)", "relative_intensity": 1, "raman_active": false, "kinetic_energy": "O 74%, Fe 15%"}, {"frequency_cm-1": 484, "symmetry": "A1g", "relative_intensity": null, "raman_active": true, "kinetic_energy": "O 92%"}, {"frequency_cm-1": 528, "symmetry": "Eg", "relative_intensity": null, "raman_active": true, "kinetic_energy": "O 96%", "motion": "stretches Fe–O"}, {"frequency_cm-1": 536, "symmetry": "Eu (⊥ c)", "relative_intensity": 27, "raman_active": false, "kinetic_energy": "O 96%", "motion": "stretches Fe–O"}, {"frequency_cm-1": 644, "symmetry": "Eu (⊥ c)", "relative_intensity": 35, "raman_active": false, "kinetic_energy": "O 92%", "motion": "stretches Fe–O"}, {"frequency_cm-1": 678, "symmetry": "A2u (∥ c)", "relative_intensity": 18, "raman_active": false, "kinetic_energy": "O 88%", "motion": "stretches Fe–O"}, {"frequency_cm-1": 723, "symmetry": "A1g", "relative_intensity": null, "raman_active": true, "kinetic_energy": "O 86%", "motion": "stretches Fe–O"}]}, "ground_state": {"method": "r²SCAN+U", "program": "dft", "energy_above_hull_meV_per_atom": 0, "magnetic_order": "antiferromagnetic"}, "notes_on_the_results": {"notes": ["The Born charges, as means over directions and each element's atoms, are 2.50 for Sr, 3.99 for Y, 3.51 for Fe and −2.44 for O. A line's dipole needn't follow from the mean Born charges, since their principal values run from 2.42 to 4.39 for Fe and from −3.83 to −1.62 for O."]}, "run_times": {"this_property": ["r²SCAN+U finite-difference Γ-point phonons with their ground state (28 atoms, 75 k-points, spin-polarised): 8.3 min on 16 vCPUs (AMD EPYC).", "r²SCAN+U single point with Berry-phase polarisation, 19 runs (28 atoms, 6×6×6 k-mesh, spin-polarised): 24 s to 2.3 min each on 16 vCPUs (AMD EPYC), summing to 21 min.", "HSE06 single point (28 atoms, 25 k-points, spin-polarised): 69 s on 16 vCPUs (AMD EPYC).", "HSE06 DFPT permittivity and Born charges with their ground state (28 atoms, 25 k-points, further k-points of its own for the field's response, spin-polarised): 7.0 min on 32 vCPUs (AMD EPYC).", "Together these used 12 vCPU-hours."]}}